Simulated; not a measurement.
{"formula": "Ag3PdCl8", "space_group": "R-3m", "property": "orbital make-up of the electronic states", "method": {"name": "r²SCAN+rVV10, with Löwdin's projections of the states", "program": "our DFT code", "known_error": "In our tests on 61 crystals, our DFT code and VASP agreed within 0.05 eV on a centre and 1 point on a share nine times in ten, but another choice of orbitals often changes a share by 10 to 60% of itself, and typically moves a centre by 0.1 eV, or by 0.3 for an early metal's d and 0.7 for a metal's p."}, "notes": ["Our DFT code projects the states on free atoms' orbitals, made orthogonal by Löwdin's method, and our own script averages over energy, so counts and shares are approximate.", "A shell's centre is the mean energy of the middle 80% of its filled states, over all its element's atoms, and its marks are the means around their 10% and 90% points. Its count includes its share of the bonds, so a formally empty shell has one too.", "Energies are from the Fermi level, and states are counted down to −12 eV, or −17 for Cl 3p. A shell may have gaps between its marks, so its centre is a mean and needn't be a level. Weight in a distant band can pull a mark far out, and the centre too.", "Densities of states are of both spins, and are converged to about 5%, except beside narrow peaks and in dips. Those at the Fermi level are averaged over about 0.1 eV, so beside a steep edge they take in its tail.", "The rest of the states lies in shells that aren't named, such as most elements' outer s, or in no orbital, as between the atoms. Most metals' empty p shells aren't projected on, so their neighbours' counts and shares take in part of that weight.", "The remaining notes are on the crystal's structure and ground state.", "Without a U, r²SCAN+rVV10 can turn an insulating oxide or halide with moments into a metal.", "r²SCAN+rVV10 can give a metal moments that are too large, or that the real one lacks, and can choose the wrong order."], "caution": "The crystal's structure or ground state is in some doubt; see the notes after the results.", "values": {"filled_shells": {"Ag 4d": {"electrons_per_atom": 9.8, "centre_eV": -2.53, "lower_mark_eV": -4.2, "upper_mark_eV": -0.9}, "Pd 4d": {"electrons_per_atom": 8.2, "centre_eV": -4.82, "lower_mark_eV": -6.0, "upper_mark_eV": -2.3}, "Cl 3p": {"electrons_per_atom": 5.4, "centre_eV": -3.06, "lower_mark_eV": -5.3, "upper_mark_eV": -0.9}}, "states_at_the_fermi_level_per_eV_per_atom": 0.62, "mean_states_per_eV_per_atom_in_ranges_from_the_fermi_level": {"−1.5 to 0 eV": 0.66, "−0.3 to 0 eV": 0.7, "0 to 0.3 eV": 0.53, "0 to 1.5 eV": 0.28}, "shares_at_the_fermi_level_percent": {"Cl 3p": 55, "Ag 4d": 40, "Pd 4d": 3, "the rest": 3}, "states_at_the_fermi_level_per_eV_per_atom_of_its_element": {"Ag 4d": 0.99, "Pd 4d": 0.2, "Cl 3p": 0.51}}, "structure": {"cell": {"a": 7.8, "c": 16.377}, "sites": [["Ag", "9d", 0.5, 0, 0.5], ["Pd", "3b", 0, 0, 0.5], ["Cl", "6c", 0, 0, 0.2334], ["Cl", "18h", 0.1403, 0.8597, 0.5832]], "relaxed_in": "r²SCAN+rVV10", "starting_structure": "a calculated one from the Alexandria database"}, "ground_state": {"method": "r²SCAN+rVV10", "program": "our DFT code", "energy_above_hull_meV_per_atom": 42, "magnetic_order": "ferromagnetic", "kind_of_order_is_decided_in_this_method": false}, "notes_on_the_results": {"notes": ["Within 1.5 eV of the Fermi level the density of states, per eV and atom and averaged over about 0.1 eV, is highest (0.96) at −0.80 eV. It stays above half of that from −1.18 to −0.58 eV. Within 1.5 eV of the Fermi level it is lowest (0.000) at the upper end of that range.", "The remaining notes are on the crystal's structure and ground state.", "The crystal's relaxation began in space group C2/m with 12 atoms in the primitive cell, and ended within 0.03 Å of the higher symmetry of space group R-3m.", "The magnetic order is undecided, since a rougher run with opposed spins, which are slight within the atomic spheres, ended near or below parallel spins and wasn't followed up."]}, "run_times": {"this_property": ["Our DFT code, r²SCAN+rVV10 single point with density of states (12 atoms, 6×6×6 k-mesh, 11×11×11 k-mesh for the density of states, spin-polarised): 75 s on 16 vCPUs (AMD EPYC)."]}}